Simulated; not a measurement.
{"formula": "Ba5Ru2O9(O2)", "space_group": "C2/c", "property": "phonon spectrum", "method": {"name": "harmonic phonons by finite displacements in r²SCAN", "program": "The DFT code for the forces and phonopy 4.13 for the interpolation, with our own scripts for the force constants and sums", "known_error": "In our tests of r²SCAN on magnetic insulators, mostly with a U, the highest optical frequency at Γ, without any longitudinal shift, was typically 1% from the measured one and at worst 35% (17 crystals), and the entropy, which lacks the spins' part, up to 22% too low (4)."}, "notes": ["The force constants are from frozen waves at 8 distinct wavevectors, on a superlattice that is at least 11 Å across.", "Its magnetic state has less symmetry than its space group, as has any distortion that comes with it, which can split modes, and where it makes two kinds of one named point, the softer is listed.", "The LO–TO splitting is from Born charges and ε∞ found by perturbation theory with PBEsol+U, on the crystal as relaxed in PBEsol+U, with a U of 3.5 eV on Ru, so the longitudinal modes and the highest frequency are less sure than the rest.", "The sums over the modes are given whether or not the crystal survives to each temperature, and leave out anharmonicity, thermal expansion and the spins' part.", "An instability between the calculated wavevectors could be missed, as could a weak one to a uniform strain.", "The Debye temperature is that of a Debye spectrum with the same mean frequency, and can lie far from the usual one, which rests on the sound waves.", "The dispersion's lines are in the reciprocal axes of the conventional cell, and run from Γ up to the wave that doubles the primitive cell. A point with * is interpolated, which is least sure for the lowest branches, and can make a real mode imaginary. At ζ = 0 the longitudinal modes have their shift for that direction. The moments make some equivalent directions unlike. Each line is only one of those, and its indices don't say which. Only the lowest and the highest modes are listed, and … stands for the rest.", "Wavevectors q are in the reciprocal axes of the conventional cell. After ≡ comes the shortest equivalent one.", "The remaining notes are on the crystal's structure and ground state.", "r²SCAN can choose the wrong magnetic order, or give one to a crystal that really has none."], "caution": "The crystal's structure or ground state is in some doubt; see the notes after the results.", "structure": {"cell": {"a": 5.981, "b": 10.311, "c": 18.094, "beta": 91}, "sites": [["Ba", "4e", 0, 0.1645, 0.25], ["Ba", "8f", 0.001, 0.4995, 0.1387], ["Ba", "8f", 0.0061, 0.165, 0.4833], ["Ru", "8f", 0.0051, 0.1677, 0.6739], ["O", "4e", 0, 0.6837, 0.25], ["O", "8f", 0.0091, 0.011, 0.6206], ["O", "8f", 0.1073, 0.4637, 0.5001], ["O", "8f", 0.2209, 0.2435, 0.8872], ["O", "8f", 0.2214, 0.0955, 0.7526], ["O", "8f", 0.2413, 0.2445, 0.6219]], "relaxed_in": "r²SCAN", "starting_structure": "a calculated one from the Alexandria database"}, "values": {"has_imaginary_modes": false, "highest_frequency_cm-1": 872, "optical_frequencies_at_gamma_cm-1": [33, 42, 46, 47, 48, 48, 63, 71, 83, 83, 84, 84, 86, 88, 91, 93, 95, 95, 96, 98, 102, 104, 104, 105, 106, 109, 114, 116, 118, 118, 122, 122, 123, 124, 125, 125, 126, 126, 128, 129, 147, 150, 160, 167, 168, 180, 180, 184, 184, 202, 203, 229, 231, 231, 236, 249, 249, 250, 250, 307, 308, 312, 312, 313, 313, 315, 316, 321, 339, 339, 346, 352, 362, 364, 367, 367, 367, 368, 389, 421, 422, 431, 431, 472, 472, 478, 479, 529, 562, 562, 570, 581, 584, 587, 588, 603, 605, 609, 611, 685, 732, 736, 738, 872, 872], "frequencies_at_zone_boundary_cm-1": {"q = (0, 0, 1/2)": [23, 23, 24, 24, 37, 38, 50, 50, 65, 65, 70, 70, 79, 79, 85, 85, 91, 91, 91, 91, 96, 96, 97, 97, 103, 103, 108, 108, 113, 113, 116, 116, 121, 121, 122, 122, 125, 125, 127, 127, 128, 128, 140, 140, 167, 167, 176, 176, 180, 180, 184, 184, 202, 203, 231, 231, 233, 233, 249, 249, 250, 250, 307, 308, 310, 311, 313, 314, 315, 316, 339, 339, 348, 348, 363, 364, 367, 367, 367, 367, 392, 392, 422, 422, 431, 431, 472, 472, 479, 479, 562, 562, 570, 570, 582, 582, 588, 589, 604, 604, 610, 610, 732, 732, 738, 738, 871, 872], "q = (1, 0, 0) ≡ (0, 1, 0)": [29, 53, 57, 58, 60, 63, 68, 68, 73, 76, 76, 77, 79, 81, 83, 85, 85, 89, 90, 91, 92, 99, 100, 102, 107, 112, 114, 118, 118, 120, 120, 128, 129, 132, 132, 134, 135, 136, 141, 141, 144, 144, 150, 155, 156, 170, 186, 190, 191, 199, 206, 207, 211, 211, 215, 231, 249, 251, 257, 258, 259, 261, 298, 298, 298, 302, 303, 304, 321, 324, 334, 335, 338, 339, 340, 346, 350, 350, 364, 364, 395, 396, 430, 430, 433, 434, 473, 475, 488, 495, 510, 515, 537, 537, 585, 587, 596, 597, 656, 657, 666, 675, 684, 688, 715, 715, 871, 872], "q = (1/2, 1/2, 1/2)": [36, 49, 52, 56, 58, 63, 68, 69, 73, 74, 79, 79, 82, 83, 84, 84, 85, 85, 87, 93, 94, 100, 101, 103, 106, 110, 111, 114, 115, 117, 123, 123, 123, 131, 134, 134, 136, 136, 139, 141, 142, 145, 147, 153, 164, 164, 183, 186, 196, 197, 200, 208, 212, 213, 224, 227, 251, 251, 257, 257, 259, 260, 297, 298, 300, 301, 303, 303, 323, 325, 331, 332, 338, 339, 345, 347, 350, 353, 364, 364, 394, 395, 423, 423, 442, 443, 472, 472, 484, 486, 516, 518, 538, 538, 590, 591, 609, 611, 639, 640, 672, 675, 680, 681, 718, 719, 871, 872], "q = (1/2, 1/2, 0)": [36, 49, 52, 56, 57, 62, 68, 69, 74, 76, 77, 80, 80, 82, 84, 84, 85, 88, 89, 90, 92, 99, 101, 104, 106, 107, 113, 115, 116, 117, 122, 123, 128, 129, 132, 133, 135, 137, 140, 140, 142, 142, 152, 154, 157, 170, 184, 185, 194, 198, 199, 208, 212, 213, 217, 235, 251, 252, 257, 257, 258, 260, 297, 297, 301, 301, 302, 303, 321, 324, 331, 336, 338, 340, 343, 346, 351, 354, 364, 364, 394, 395, 423, 423, 442, 443, 472, 472, 482, 488, 515, 519, 538, 538, 590, 591, 609, 611, 638, 640, 671, 676, 679, 681, 718, 719, 871, 872], "q = (1, 0, 1/2) ≡ (0, 1, 1/2)": [40, 40, 58, 58, 62, 62, 69, 69, 74, 74, 78, 78, 82, 82, 83, 84, 86, 86, 91, 91, 97, 97, 100, 100, 109, 109, 114, 114, 119, 119, 121, 121, 130, 130, 133, 133, 137, 137, 143, 143, 145, 146, 148, 148, 165, 165, 187, 187, 194, 194, 208, 208, 211, 211, 222, 222, 250, 250, 258, 258, 261, 261, 298, 298, 300, 300, 303, 304, 325, 325, 332, 332, 338, 339, 345, 346, 349, 349, 364, 364, 396, 396, 430, 430, 434, 434, 474, 474, 491, 491, 513, 513, 537, 537, 586, 586, 596, 596, 656, 657, 670, 670, 687, 687, 715, 715, 871, 872]}, "dispersion_cm-1": {"(ζ, 0, 0)": {"ζ = 0": [0, 0, 0, 40, 42, 46, 47, 47, 48, 63, 73, 83, 83, 84, 84, 86, 91, "…", 731, 736, 738, 871, 872], "ζ = 1/2*": [42, 44, 46, 49, 59, 60, 61, 63, 75, 76, 80, 82, 83, 85, 85, "…", 683, 717, 717, 871, 872], "ζ = 1": [29, 53, 57, 58, 60, 63, 68, 68, 73, 76, 76, 77, 79, 81, 83, 85, "…", 688, 715, 715, 871, 872]}, "(0, ζ, 0)": {"ζ = 0": [0, 0, 0, 33, 46, 47, 47, 48, 59, 63, 71, 83, 84, 84, 86, 88, 91, "…", 731, 736, 739, 871, 872], "ζ = 1/2*": [34, 38, 44, 54, 56, 58, 61, 66, 67, 70, 71, 78, 83, 87, 88, "…", 708, 725, 727, 871, 872], "ζ = 1": [29, 53, 57, 58, 60, 63, 68, 68, 73, 76, 76, 77, 79, 81, 83, 85, "…", 688, 715, 715, 871, 872]}, "(0, 0, ζ)": {"ζ = 0": [0, 0, 0, 33, 42, 46, 47, 47, 48, 63, 73, 83, 83, 84, 84, 86, 88, "…", 731, 736, 738, 871, 872], "ζ = 1/4*": [12, 12, 27, 33, 36, 36, 41, 57, 58, 61, 72, 77, 80, 84, 86, "…", 732, 737, 739, 871, 872], "ζ = 1/2": [23, 23, 24, 24, 37, 38, 50, 50, 65, 65, 70, 70, 79, 79, 85, 85, 91, 91, "…", 610, 732, 732, 738, 738, 871, 872]}}, "density_of_states": {"bin_width_cm-1": 50, "percent_of_modes": [3, 18, 19, 7, 7, 5, 12, 5, 4, 4, 3, 3, 3, 3, 2, 0, 0, 2]}, "mean_frequency_cm-1": 280, "mean_frequency_by_element_cm-1": {"Ba": 100, "Ru": 256, "O": 367}, "debye_temperature_of_the_mean_frequency_K": 537, "widest_gap_cm-1": 132, "branch_groups": [{"branches": 62, "range_cm-1": [0, 265], "kinetic_energy_percent": {"Ba": 48, "O": 39, "Ru": 13}}, {"branches": 20, "range_cm-1": [296, 396], "kinetic_energy_percent": {"O": 91}}, {"branches": 4, "range_cm-1": [421, 445], "kinetic_energy_percent": {"O": 99}}, {"branches": 8, "range_cm-1": [471, 570], "kinetic_energy_percent": {"O": 88, "Ru": 12}}, {"branches": 12, "range_cm-1": [581, 739], "kinetic_energy_percent": {"O": 90}}, {"branches": 2, "range_cm-1": [871, 872], "kinetic_energy_percent": {"O": 100}}], "zero_point_energy_meV_per_atom": 52.1, "vibrational_free_energy_meV_per_atom": {"50 K": 52, "100 K": 48, "200 K": 33, "298 K": 10, "600 K": -102, "1000 K": -307}, "vibrational_entropy_J_per_K_mol_atoms": {"50 K": 3.2, "100 K": 9.2, "200 K": 19.4, "298 K": 27.1, "600 K": 42.7, "1000 K": 55.0}, "isochoric_heat_capacity_J_per_K_mol_atoms": {"50 K": 5.9, "100 K": 11.6, "200 K": 17.8, "298 K": 20.7, "600 K": 23.6, "1000 K": 24.4}, "isochoric_specific_heat_at_298_K_J_per_g_K": 0.35, "mean_on_site_force_constant_N_per_m": {"Ba": 97, "Ru": 563, "O": 165}, "rms_displacement_along_one_axis_at_298_K_Å": {"Ba": 0.093, "Ru": 0.068, "O": 0.124}, "rms_displacement_along_one_axis_at_0_K_Å": {"Ba": 0.038, "Ru": 0.032, "O": 0.066}, "rms_displacement_by_axis_at_298_K_Å": {"Ba": {"a": 0.095, "b": 0.097, "c": 0.087}, "Ru": {"a": 0.068, "b": 0.069, "c": 0.067}, "O": {"a": 0.121, "b": 0.148, "c": 0.097}}}, "ground_state": {"method": "r²SCAN", "program": "dft", "energy_above_hull_meV_per_atom": 0, "magnetic_order": "antiferromagnetic"}, "notes_on_the_results": {"notes": ["The optical frequencies at Γ are without the shift of the longitudinal modes, which takes none above the highest.", "The zone's boundary is listed only where a wave doubles the cell. The softest mode there has 64% of its kinetic energy on Ba, 18% on Ru and 17% on O. O moves furthest.", "The forces are those of its calculated antiferromagnetic order at 0 K.", "The remaining notes are on the crystal's structure and ground state.", "Against the structure on which the magnetic orders were first compared, the lowest one's relaxation strains the crystal by up to 1.6% and shifts atoms by up to 0.11 Å.", "Without a U, the gap in r²SCAN of a compound with moments on an open d shell can be several times too narrow.", "The ground state leaves out spin–orbit coupling, which is strong on Ru, and can change or remove the moments, and with them the order and any gap."]}, "run_times": {"this_property": ["r²SCAN single point, 487 runs (spin-polarised): from 83 s (72 atoms, 36 k-points) to 10 min (144 atoms, 18 k-points) on 16 vCPUs, summing to 30 h.", "PBEsol+U single point, 2 runs (72 atoms, spin-polarised): 29 s (12 k-points) and 69 s (48 k-points) on 16 vCPUs (AMD EPYC).", "PBEsol+U relaxation (72 atoms, 12 k-points, spin-polarised, 6 steps): 74 s on 16 vCPUs (AMD EPYC).", "PBEsol+U single point with band energies, 2 runs (72 atoms, 48 k-points, spin-polarised): 1.9 min (bands at 16 k-points) and 3.2 min (bands at 48 k-points) on 16 vCPUs (AMD EPYC).", "PBEsol+U DFPT permittivity and Born charges with their ground state (72 atoms, 24 k-points, 64-point k-mesh for the field's response in a reduced basis, spin-polarised): 33 min on 32 vCPUs (AMD EPYC).", "phonopy, phonon spectrum and thermal properties from given force constants (36 atoms): 17 s on 4 vCPUs (AMD EPYC).", "phonopy, phonon density of states from given force constants (36 atoms): 7 s on 4 vCPUs (AMD EPYC).", "phonopy, phonon dispersion from given force constants (36 atoms): 3 s on 4 vCPUs (AMD EPYC).", "Together these used 507 vCPU-hours."]}}